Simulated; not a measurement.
{"formula": "Sr2ZrO4", "space_group": "Pbam", "property": "point defect", "of": {"defect": "interstitial Zr"}, "method": {"name": "DD-RSH-CAM supercell at one k-point, with the atoms held where r²SCAN left them after a search in PBEsol, and corrected for its size", "program": "VASP 6.6.1, with our DFT code for the band gap and the permittivities, and pydefect 0.10.1 for the correction"}, "notes": ["Charges from +4 to 0 were calculated, in a supercell of 84 atoms whose images lie 11.8 Å apart. There, at one mean-value k-point, away from Γ, VASP relaxed twelve defect structures with PBEsol, and then, with r²SCAN, the best at each charge that the defect held. A relaxation stops, often at its first step in the second functional, once it is predicted to gain under 4 meV more in the first or 8 meV in the second, and that gain is counted. One that runs out of steps may have up to 50 meV left. The size correction (after Kumagai and Oba) uses a static permittivity of 12 to 50 by axis.", "VASP then ran DD-RSH-CAM on five of the defect's structures and on the perfect cell, with the atoms held. Those are the states that were stable in r²SCAN or might become so, with any other spin that lay lowest in PBEsol but that neither of the two could hold, and the hybrid hasn't tested any other charge. The valence-band top is the perfect cell's highest level, moved by r²SCAN's step from its k-point to the true top, and the gap of 6.6 eV is DD-RSH-CAM's by our DFT code. DD-RSH-CAM's share of exact exchange falls from 100% at short range to 26% at long range, which is the inverse of the crystal's electronic permittivity, and is half way between at 0.3 Å. Where a band edge is made of d levels whose shell isn't full, DD-RSH-CAM's gap can be far too wide: by 1 to 3 eV in the monoxides from MnO to NiO (Liu et al., 2020, J. Phys.: Condens. Matter 32, 015502). In our tests it is 0.7 eV too wide in TiO₂, whose shell is empty, and in LiCoO₂, whose cobalt has no moment, it is 6.5 eV where HSE06 gives 4.2.", "Each charge's spin was chosen at a k-point that splits degenerate levels, and in PBEsol unless another came close there, so a higher one may be the true one. Only its likeliest places were calculated, so a lower one may have been missed. Only the nearest neighbours are listed, so longer bonds may be left out.", "The remaining notes are on the crystal's structure and ground state.", "The gap in r²SCAN is typically 20 to 30% too narrow, by our tests."], "caution": "Some of these results are doubtful; see the notes after them.", "values": {"host_band_gap_eV": 6.55, "stable_charges": [4, 3, 2, 1, 0], "further_charges_may_be_stable": true, "transition_levels": [{"charges": "+4/+3", "above_valence_band_eV": 3.83, "below_conduction_band_eV": 2.72}, {"charges": "+3/+2", "above_valence_band_eV": 4.19, "below_conduction_band_eV": 2.36}, {"charges": "+2/+1", "above_valence_band_eV": 4.86, "below_conduction_band_eV": 1.69}, {"charges": "+1/0", "above_valence_band_eV": 5.28, "below_conduction_band_eV": 1.27}]}, "structure": {"cell": {"a": 6.052, "b": 10.252, "c": 3.381}, "sites": [["Sr", "4g", 0.0669, 0.3204, 0], ["Zr", "2b", 0, 0, 0.5], ["O", "4g", 0.2146, 0.0458, 0], ["O", "4h", 0.1322, 0.8139, 0.5]], "relaxed_in": "r²SCAN", "starting_structure": "a calculated one from the Open Quantum Materials Database"}, "ground_state": {"method": "r²SCAN", "program": "our DFT code", "energy_above_hull_meV_per_atom": 30, "magnetic_order": "none"}, "notes_on_the_results": {"notes": ["As the Fermi level rises through the gap, the defect's charge goes from +4 to +3, then +2, then +1, then 0. (+4/+3) lies 3.83 eV above the valence-band top and 2.72 eV below the conduction-band bottom. (+3/+2) lies 4.19 eV above the valence-band top and 2.36 eV below the conduction-band bottom. (+2/+1) lies 4.86 eV above the valence-band top and 1.69 eV below the conduction-band bottom. (+1/0) lies 5.28 eV above the valence-band top and 1.27 eV below the conduction-band bottom. No negative state was found to be stable in the gap.", "Counting from the valence-band top, the study from r²SCAN's energies, in HSE06's gap of 5.1 eV, has (+4/+3) at 2.59 eV; (+3/+2) at 3.06 eV; (+2/+1) at 3.89 eV; (+1/0) at 4.26 eV. That puts (+4/+3) 2.52 eV, (+3/+2) 2.05 eV, (+2/+1) 1.22 eV and (+1/0) 0.85 eV below HSE06's conduction-band bottom.", "At a charge of +4, it has 5 O at 2.03 to 2.16 Å, and 2 O atoms have moved 0.8 Å towards it. At a charge of +3, with one unpaired electron and 89% of the atoms' spin on two Zr, it has 5 O at 2.01 to 2.39 Å, and one Zr atom has moved 1.4 Å away from it. At a charge of +2, it has 4 O at 2.02 to 2.26 Å, and one Zr atom has moved 1.3 Å away from it. At a charge of +1, with one unpaired electron and 51% of the atoms' spin on one Zr, it has 4 O at 2.04 to 2.32 Å, and one Zr atom has moved 1.2 Å away from it. At a charge of 0, with two unpaired electrons and 47% of the atoms' spin on two Zr, it has 4 O at 2.06 to 2.24 Å, and one Zr atom has moved 1.3 Å away from it.", "At a charge of +4, DD-RSH-CAM leaves a force of 0.8 eV/Å, net of any in the perfect cell, on an atom, so that state might gain up to some tenths of an eV by relaxing.", "Where Zr has a partly filled d or f shell, its levels are less sure, since its structures and spins come from semilocal functionals, and a hybrid too can misplace such a shell. No run was made at a negative charge, since the search stops where PBEsol shows no level of the defect's own for more electrons, so such a state isn't ruled out.", "The remaining notes are on the crystal's structure and ground state.", "Another structure of this formula, one built by analogy in space group P4_2/ncm, lies 15 meV per atom below the crystal."], "on_the_method": {"known_error": "This sort of defect wasn't checked systematically, but donors' levels deeper than 0.1 eV were 0.4 eV from measured ones on average, and anion vacancies' 0.2 eV."}}, "run_times": {"this_property": ["Our DFT code, r²SCAN DFPT permittivity and Born charges with their ground state (14 atoms, 48 k-points, further k-points of its own for the field's response): 9 s on 16 vCPUs (AMD EPYC).", "Our DFT code, RPA@r²SCAN dielectric matrix at one q-point with its ground state (14 atoms, 4 k-points, 875 empty bands, 150 eV screening cutoff): 21 s on 16 vCPUs (Intel Xeon).", "Our DFT code, DD-RSH-CAM single point (14 atoms, 30 k-points): 31 s on 16 vCPUs (Intel Xeon).", "Our DFT code, DD-RSH-CAM's screened stand-in single point with band energies (14 atoms, 30 k-points, bands at 3 k-points): 82 s on 16 vCPUs (Intel Xeon).", "Our DFT code, r²SCAN single point (14 atoms, 48 k-points): 11 s on 4 vCPUs (AMD EPYC).", "Our DFT code, HSE06 single point with band energies (14 atoms, 30 k-points, bands at 3 k-points): 43 s on 16 vCPUs (AMD EPYC).", "Our DFT code, r²SCAN single point with band energies (14 atoms, 135 k-points, bands at 4 k-points): 17 s on 4 vCPUs (AMD EPYC).", "Our DFT code, r²SCAN DFPT Γ-point phonons, permittivity and Born charges with their ground state (14 atoms, 48 k-points, further k-points of its own for the field's response): 21 s on 16 vCPUs (AMD EPYC).", "pydefect, finite-size charge corrections, 17 runs: 2 to 4 s each on 4 vCPUs, summing to 45 s.", "Its runs, timed or not, include those on the perfect crystal, and the semilocal search for the defect's structures."]}}